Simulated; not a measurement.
{"formula": "ErFeC2", "space_group": "Amm2", "property": "orbital make-up of the electronic states", "method": {"name": "r²SCAN, with Löwdin's projections of the states", "program": "our DFT code", "known_error": "In our tests on 61 crystals, our DFT code and VASP agreed within 0.05 eV on a centre and 1 point on a share nine times in ten, but another choice of orbitals often changes a share by 10 to 60% of itself, and typically moves a centre by 0.1 eV, or by 0.3 for an early metal's d and 0.7 for a metal's p."}, "notes": ["Our DFT code projects the states on free atoms' orbitals, made orthogonal by Löwdin's method, and our own script averages over energy, so counts and shares are approximate.", "A shell's centre is the mean energy of the middle 80% of its filled states, over all its element's atoms, and its marks are the means around their 10% and 90% points. Its count includes its share of the bonds, so a formally empty shell has one too.", "Energies are from the Fermi level, and states are counted down to −12 eV, or −17 for Er 5d and C 2p. A shell may have gaps between its marks, so its centre is a mean and needn't be a level. Weight in a distant band can pull a mark far out, and the centre too.", "Densities of states are of both spins, and are converged to about 5%, except beside narrow peaks and in dips. Those at the Fermi level are averaged over about 0.1 eV, so beside a steep edge they take in its tail.", "The rest of the states lies in shells that aren't named, such as most elements' outer s, or in no orbital, as between the atoms. Most metals' empty p shells aren't projected on, so their neighbours' counts and shares take in part of that weight.", "The d shell of Er is wide enough to take in part of the neighbours' states, so its weight in the filled states and at the Fermi level can be too high.", "The remaining notes are on the crystal's structure and ground state.", "Er is calculated as trivalent, with its 4f electrons held in the core, so their moment and levels are left out. Its PAW file is pslibrary's, regenerated with an added f projector that was set by agreement with VASP.", "r²SCAN puts the magnetic metals Cr, Fe and Co too low in energy beside many of their compounds, so one that has been made can seem unstable, most of all where that element is among its competing phases.", "r²SCAN can give a metal moments that are too large, or that the real one lacks, and can choose the wrong order."], "caution": "The crystal's structure or ground state is in some doubt; see the notes after the results.", "values": {"filled_shells": {"Er 5d": {"electrons_per_atom": 2.0, "centre_eV": -4.01, "lower_mark_eV": -11.0, "upper_mark_eV": -0.8}, "Fe 3d": {"electrons_per_atom": 6.6, "centre_eV": -2.67, "lower_mark_eV": -5.9, "upper_mark_eV": -0.7}, "C 2p": {"electrons_per_atom": 3.3, "centre_eV": -5.24, "lower_mark_eV": -10.0, "upper_mark_eV": -1.9}}, "states_at_the_fermi_level_per_eV_per_atom": 0.4, "mean_states_per_eV_per_atom_in_ranges_from_the_fermi_level": {"−1.5 to 0 eV": 0.41, "−0.3 to 0 eV": 0.35, "0 to 0.3 eV": 0.44, "0 to 1.5 eV": 0.42}, "shares_at_the_fermi_level_percent": {"Fe 3d": 59, "Er 5d": 19, "C 2p": 16, "the rest": 6}, "states_at_the_fermi_level_per_eV_per_atom_of_its_element": {"Er 5d": 0.29, "Fe 3d": 0.93, "C 2p": 0.13}}, "structure": {"cell": {"a": 3.594, "b": 4.503, "c": 5.906}, "sites": [["Er", "2a", 0, 0, 0], ["Fe", "2b", 0.5, 0, 0.4082], ["C", "4e", 0.5, 0.1576, 0.7143]], "relaxed_in": "r²SCAN", "starting_structure": "a calculated one from the Materials Project"}, "ground_state": {"method": "r²SCAN", "program": "our DFT code", "energy_above_hull_meV_per_atom": 29, "magnetic_order_without_4f_moments": "antiferromagnetic"}, "notes_on_the_results": {"notes": ["Within 1.5 eV of the Fermi level the density of states, per eV and atom and averaged over about 0.1 eV, is highest (0.67) at the lower end of that range. Within 1.5 eV of the Fermi level it is lowest (0.15) at +1.20 eV.", "The remaining notes are on the crystal's structure and ground state.", "Against the structure on which the magnetic orders were first compared, the lowest one's relaxation strains the crystal by up to 1.6%."]}, "run_times": {"this_property": ["Our DFT code, r²SCAN single point with density of states (8 atoms, 9×9×9 k-mesh, 17×17×17 k-mesh for the density of states, spin-polarised): 81 s on 16 vCPUs (AMD EPYC)."]}}